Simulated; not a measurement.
{"material": "amorphous Ge₂₇Te₄₆Se₂₇", "family": "selector and phase-change alloys", "design": {"base": "Te", "second": "Ge", "second_percent": 27, "third": "Se", "third_percent": 27, "fourth": null, "fourth_percent": 0}, "nominal_atomic_percent": {"Ge": 27.0, "Se": 27.0, "Te": 46.0}, "method": "A learned potential (a NEP) cooled 6 melts of about 100 atoms (starting temperature 1200 K) at 0.7 K/ps, under 0.3 GPa, and another, PET-MAD, annealed them. r²SCAN+rVV10 then relaxed each glass's atoms and volume at 0 K. The melts were cooled under a load, which was chosen to bring six trial glasses near their measured densities. So fast a quench leaves more disorder than a real glass has, and the composition may really crystallise or unmix. VASP then calculated the cells in r²SCAN+rVV10 at one k-point, without spin. A cell counts as relaxed if no force is over 0.15 eV/Å. A learned potential proposes how the ions follow a strain or a field, and directions in which it slides are pinned. That can leave one cell's modulus a fifth too high. The moduli are Voigt's averages, an upper bound. Neighbours are counted within 0.4 Å of the sum of their covalent radii but not across four-membered rings, and their means are over the atoms. The mean bond length averages each kind of bond's median. The formation energy is from the elements' crystals and molecules, whose runs had their own cutoff and k-meshes, with no correction. The electrons' responses are plain r²SCAN's. The spectrum is of independent electrons on a finer mesh, with the empty bands raised by HSE06's shift. Tauc's line is fitted where α is 100,000 to 400,000 per cm. The index is at 1550 nm, from that spectrum alone. The index leaves out the defects' absorption, below the Tauc gap or under 0.25 eV in r²SCAN. A nearly gapless cell's index can be a fifth from the others'.", "check_against_measurements": {"summary": "Against measurements on chalcogenide films and glasses, this method's mean error, and its root-mean-square error in a change, were: density 3% low and 4% (32 cases, and 1 with no value); Young's modulus 14% low and 20% (32 cases); index 7% high and 11% (18 cases); dielectric constant κ 4% high and 24% (8 cases, and 2 with no value); Tauc gap 22% low and 29% (27 cases). Over amorphous materials of all sorts, they were 1% high and 2% for 50 bond lengths, and 1% high and 13% for 53 coordination numbers. Between like materials the Tauc gap did no better than predicting no change. There were too few cases to judge dielectric constant κ. No formation energy or thermal conductivity was compared.", "properties": {"density": {"bar": "met", "least_change_taken_as_resolved": "10%"}, "Young's modulus": {"bar": "missed, with an error in a change of 20%, against a bar of 13% and 44% for predicting no change", "least_change_taken_as_resolved": "22%"}, "refractive index": {"bar": "missed, with an error in a change of 11%, against a bar of 3.5% and 22% for predicting no change", "least_change_taken_as_resolved": "13%"}, "mean bond length": {"bar": "missed, with an error in a change of 2.7% among films, against a bar of 2% and 22% for predicting no change", "least_change_taken_as_resolved": "4%"}, "mean coordination number": {"bar": "missed, with an error in a change of 13% (15% among films), against a bar of 10% and 69% for predicting no change", "least_change_taken_as_resolved": "17%"}}, "failed": {"Tauc gap, between like materials": "an error in a change of 29%, against a bar of 9% and 24% for predicting no change"}}, "remarks": ["Tauc's line is fitted to the cells' mean r²SCAN spectrum of independent electrons, raised by that much, where α is 100,000 to 400,000 cm⁻¹."], "density_g_per_cm3": {"mean": 4.941, "standard_error": 0.026, "cells": 6}, "youngs_modulus_gpa": {"mean": 16.467, "standard_error": 0.596, "cells": 6}, "refractive_index": {"mean": 3.435, "standard_error": 0.067, "cells": 4}, "static_dielectric_constant": {"mean": 15.827, "standard_error": 0.376, "cells": 3}, "tauc_gap_ev": {"mean": 0.889, "standard_error": 0.063, "cells": 4}, "mean_coordination": {"mean": 2.597, "standard_error": 0.006, "cells": 6}, "mean_bond_length_angstrom": {"mean": 2.56, "standard_error": 0.002, "cells": 6}, "formation_energy_ev_per_atom": {"mean": -0.04, "standard_error": 0.003, "cells": 6}, "reuss_lower_bound_on_youngs_modulus_gpa": 11.052, "neighbours": {"Ge": {"Ge": {"number": 0.136, "median_distance_angstrom": 2.491}, "Se": {"number": 1.889, "median_distance_angstrom": 2.39}, "Te": {"number": 1.852, "median_distance_angstrom": 2.62}}, "Se": {"Ge": {"number": 1.889, "median_distance_angstrom": 2.39}, "Te": {"number": 0.154, "median_distance_angstrom": 2.63}}, "Te": {"Ge": {"number": 1.087, "median_distance_angstrom": 2.62}, "Se": {"number": 0.091, "median_distance_angstrom": 2.63}, "Te": {"number": 0.993, "median_distance_angstrom": 2.798}}}, "spectrum": {"note": "Near and below the gap it includes the defect states that so fast a quench leaves.", "photon_energy_ev": [0.4, 0.9, 1.4, 1.9, 2.4, 2.9, 3.4, 3.9], "epsilon_2": [0.0, 0.398, 3.591, 7.951, 9.968, 10.582, 9.543, 8.789]}, "notes_on_the_results": {"remarks": ["Cell 2 gave no response to a field. Its Born charges missed their sum rule by over 0.1 e an atom, as a stalled run's can, and it is left out.", "HSE06's highest filled and lowest empty levels at Γ, which may be a defect's, lie 1.09, 0.98, 0.96, 0.72 eV apart in the cells. It puts the six levels on each side of the gap 0.40 eV further apart, on average, than r²SCAN does.", "The cells' own indices are 3.385, 3.333, 3.390, 3.625, and those cells' mean density is 4.958 g/cm³."]}, "run_times": ["melt and quench on a learned NEP in LAMMPS, and an anneal on PET-MAD-S 1.6, 6 runs (100 atoms): 746 to 1,008 s each on 4 vCPUs (AMD EPYC).", "r²SCAN+rVV10 relaxation in VASP, 6 runs (100 atoms): 616 to 2,088 s each on 16 vCPUs (AMD EPYC, Intel Xeon).", "r²SCAN response to a field in VASP, 4 runs (100 atoms): 1,910 to 5,613 s each on 16 vCPUs (AMD EPYC, Intel Xeon).", "r²SCAN+rVV10 force constants in VASP, 3 runs (100 atoms): 879 to 3,626 s each on 16 vCPUs (AMD EPYC).", "r²SCAN+rVV10 elastic constants in VASP, 6 runs (100 atoms): 946 to 1,399 s each on 16 vCPUs (AMD EPYC, Intel Xeon).", "HSE06 levels in VASP, 4 runs (100 atoms): 211 to 315 s each on 16 vCPUs (AMD EPYC, Intel Xeon).", "r²SCAN optical spectrum in VASP, 4 runs (100 atoms): 539 to 957 s each on 16 vCPUs (AMD EPYC, Intel Xeon)."]}